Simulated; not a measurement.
{"property": "capture of carriers at a defect's level", "host": "wurtzite GaN", "formula": "GaN", "space_group": "P6_3mc", "defect": "P on a site of N next to an interstitial H", "symbol": "P_N–H_i", "level": "(0/-1)", "method": "Every value is calculated by DFT, and not measured, in our plane-wave PAW DFT code. Each is under its method's name: the screened hybrid HSE06; DD-r²SCAN, which is r²SCAN with a share of 1/ε∞ = 0.184 of unscreened exact exchange; the middle-range hybrid HISS; or plain r²SCAN, whose gap is too narrow. The cell has 156 sites, on r²SCAN's lattice, with one mean-value k-point and smooth cutoffs centred on 480 eV (HSE06 and HISS) and 510 eV (DD-r²SCAN and r²SCAN). Each charge's start came from a search of many sites, shapes and spins in r²SCAN and HSE06, on an earlier build. HSE06 relaxed those starts. To find two states that a downhill path joins, one charge's structure is then given the other charge and relaxed. Each method relaxed both states at those spins, and followed each along the line through the minima, with closed shells kept unpolarised. Lower electronic states were searched for at both minima's structures, and not at the other points. The points take a looser SCF tolerance than the default, which moved a test's energy by under 0.2 meV. Where the carrier leaves its orbital on the defect, the difference of the two curves is extended as a straight line. Levels have Kumagai and Oba's correction (Phys. Rev. B 89, 195205), and count from that method's own band edges. The ions beyond the cell are added, as a second vibration that a point charge displaces, to the relaxation energies, Huang–Rhys factors, light, barriers and cross-sections. Cross-sections follow Alkauskas, Yan and Van de Walle (Phys. Rev. B 90, 075202), on each method's anharmonic curves. All take HSE06's electron–phonon coupling with the bands within 26 meV of the edge, uncorrected for the cell's charge, and a point charge's Sommerfeld factor at HSE06's harmonic mean mass. That analysis is by our own code. There is no spin–orbit coupling, dispersion term, vibrational entropy or narrowing of the gap by vibrations.", "lab_check": {"result": "This kind missed most of the marks that were set before it was compared with measurements. Only its levels passed. The figures are HSE06's, mostly for Si, Ge and GaN, and no gate oxide or silicon nitride was checked.", "levels": "Passed in HSE06 and DD-r²SCAN, and missed in the other two. 55 of 57 were found, and missed by 0.13 eV on average (10% of the gap), and by up to 0.67. DD-r²SCAN's missed by 0.13, HISS's by 0.18 and r²SCAN's by 0.28. Differences within a host missed by 0.14 eV, which is 90% of their mean size, though those over 0.2 eV had the right sign in 93% of pairs. The only three in oxides (Ga₂O₃ and ZnO) were all about 0.4 eV too shallow (34 to 71% of their depth). HSE06's gaps of GaN and AlN are 8% too narrow, and the other hybrids' 5 to 16% too wide. Oxides' gaps may be further off.", "relaxation_energies": "Missed. 20 were too large by 0.17 eV on average (53% of the measured mean), as an offset and not a factor, and the other hybrids' were larger still. In GaN about 0.07 eV of that comes from how the measured ones are defined. Changes within a host were good to 28%, and those over 0.1 eV had the right sign in 96% of pairs. Ten phonon energies were 37% too low, largely as they leave out the ions beyond the cell.", "light": "Missed. All 16 energies were too low, by 0.45 eV on average (17%; DD-r²SCAN's missed by 12% and HISS's by 11%) and by up to 1.3 in ZnO, though changes over 0.2 eV within a host all had the right sign. Ten widths in GaN were within 11% on average, but their order was unreliable.", "cross_sections": "Missed badly. 30 of 44 got a value. The 16 that release under three times their relaxation energy were off by a median factor of 10, and by up to 10⁵. The other 14 were off by a median factor of about 6,000, and by up to 10¹⁰ or more, nearly all too low, as were all 7 at attractive centres.", "barriers": "Missed. The cross-sections' own had a value for only 11, which missed by 0.02 eV on average, or as much as their size. Of the 16 classical barriers on the curves, 8 were under 0.1 eV, and the rest were 0.12 to 2.3 eV. So a high barrier or a small cross-section here doesn't show that the real capture is slow."}, "known_error": "A random sample, of 69 levels of 25 defects, was repeated in HSE06 in a cell about twice as large, at one k-point. In gaps over 2 eV the levels moved by 0.3% of the gap on average, the relaxation energies by 1.5% of their mean and the barriers by 5% of theirs. In narrower gaps those were 1.3%, 7% and 27%, the last mostly in a few cases. Cross-sections typically moved under twofold, but at worst by over 10⁵ (in Ge). By the later, fuller set of those repeats, about one in nine distances between the minima, and one in seven Huang–Rhys factors, moved by 10% or more. Searching 26 crossings in all coordinates changed their barriers by about 20% of their mean, and lowered 5 by over 0.1 eV. In a small cell, VASP's HSE06 repeated 172 sums of the two relaxation energies to 0.3% of their mean in the wider gaps, and to 0.5% in the narrower. In one more it ended in another electronic state, and was 55% higher. A barrier that rests on an extended curve is rough. Searching 61 defects again, with three times the random moves, found a lower state at 7 of their 183 stable charges (4%).", "definitions": "Q is the mass-weighted distance along the straight line from the higher charge's minimum (x = 0) to the lower's (x = 1). A charge's relaxation energy is its energy at the other's structure above its own minimum. Its phonon energy is from the cell's curvature along Q about that minimum, and its Huang–Rhys factor counts the phonons in its relaxation. A barrier on the curves is the least classical energy at which the two states meet, with the carrier at its band's edge. Tunnelling or a crossing off the line can make a real activation energy far lower, and a repulsive centre's field adds to it. Marcus's is (released − λ)²/4λ, for the mean relaxation energy λ, where the two are within twofold. A capture is inverted if it releases more than the final charge's relaxation energy. Light's energies are vertical ones, between the level and that band's edge. They're given where they lie in the gap and both charges keep the carrier on the defect, and don't show that it glows. A width is at half height, for a Gaussian. It takes one vibration along the line for all those in the cell, and so is narrower than they would give wherever soft and stiff ones both take part. A cross-section is for direct capture by many phonons alone, into one final structure, and is the coefficient over √(3kT/m), with the density-of-states mass. It leaves out capture through excited or hydrogen-like states, other vibrations, Auger capture and light, so a real one can be far larger. The carrier is taken to be in its band, though many oxides trap holes by themselves. A host's atom between the sites, with an empty site beside it, has sometimes just swung aside by about 1 Å, with its bonds whole. A small v is a vacancy.", "notes_with_values_in_HSE06_unless_they_name_another_method": ["Some of these results are doubtful; see the notes after them."], "band_gap_eV": {"HSE06": 3.21, "DD-r²SCAN": 3.69, "HISS": 4.06, "r²SCAN": 2.36}, "level_above_valence_band_eV": {"HSE06": 1.74, "DD-r²SCAN": 1.95, "HISS": 2.08, "r²SCAN": 1.24}, "distance_between_the_minima_u½Å": {"HSE06": 1.84, "DD-r²SCAN": 1.9, "HISS": 1.96, "r²SCAN": 1.7}, "longest_move_of_an_atom_Å": {"HSE06": 0.2, "DD-r²SCAN": 0.21, "HISS": 0.23, "r²SCAN": 0.15}, "part_of_each_relaxation_energy_from_ions_beyond_the_cell_eV": 0.14, "states": [{"charge": 0, "net_spin_μB": 1, "structure_in_HSE06": "One P lies on a 4-fold site of N, with 4 Ga at 2.21 to 2.22 Å. One H lies between the sites, with 3 Ga at 1.84 to 2.08 Å and 3 N at 2.09 to 2.20 Å. Those two atoms are 4.04 Å apart.", "relaxation_energy_eV": {"HSE06": 0.63, "DD-r²SCAN": 0.65, "HISS": 0.76, "r²SCAN": 0.5}, "phonon_energy_meV": {"HSE06": 36, "DD-r²SCAN": 36, "HISS": 39, "r²SCAN": 33}, "Huang_Rhys_factor": {"HSE06": 15.0, "DD-r²SCAN": 16.0, "HISS": 18.0, "r²SCAN": 12.0}}, {"charge": -1, "net_spin_μB": 0, "structure_in_HSE06": "One P lies on a 4-fold site of N, with 4 Ga at 2.21 to 2.26 Å. One H lies between the sites, with 3 Ga at 1.64 to 1.91 Å. Those two atoms are 3.90 Å apart.", "relaxation_energy_eV": {"HSE06": 0.95, "DD-r²SCAN": 1.01, "HISS": 1.15, "r²SCAN": 0.74}, "phonon_energy_meV": {"HSE06": 47, "DD-r²SCAN": 47, "HISS": 49, "r²SCAN": 43}, "Huang_Rhys_factor": {"HSE06": 19.0, "DD-r²SCAN": 20.0, "HISS": 22.0, "r²SCAN": 15.0}}], "electron_capture": {"reaction": "P_N–H_i(0) + e⁻ → P_N–H_i(-1)", "centre": "neutral", "energy_released_eV": {"HSE06": 1.47, "DD-r²SCAN": 1.74, "HISS": 1.98, "r²SCAN": 1.12}, "barrier_on_the_curves_eV": {"HSE06": 0.06, "r²SCAN": 0.04}, "Marcus's_barrier_eV": {"HSE06": 0.15, "DD-r²SCAN": 0.25, "HISS": 0.28, "r²SCAN": 0.1}, "emitted_light_eV": {"HSE06": 0.52, "DD-r²SCAN": 0.73, "HISS": 0.83, "r²SCAN": 0.38}, "its_width_at_0_K_eV": {"DD-r²SCAN": 0.55, "HISS": 0.59}, "absorbed_light_that_frees_the_carrier_eV": {"HSE06": 2.1, "DD-r²SCAN": 2.39, "HISS": 2.74, "r²SCAN": 1.62}, "direct_multiphonon_cross_section_at_300_K_cm²": {"HSE06": 7.5e-15, "DD-r²SCAN": 2.2e-15, "HISS": 1.4e-15, "r²SCAN": 1.2e-14}, "its_range_among_the_hybrids_in_decades": 0.7, "in_HSE06": {"coupling_eV_per_u½Å": 0.093, "coupling_taken_at": "P_N–H_i(-1)", "Sommerfeld_factor_at_300_K": 1.0, "coefficient_at_300_K_cm³_per_s": 1.9e-07, "cross_section_cm²": {"150 K": 6.8e-15, "450 K": 8.2e-15}, "its_activation_energy_near_300_K_eV": 0.01}}, "hole_capture": {"reaction": "P_N–H_i(-1) + h⁺ → P_N–H_i(0)", "centre": "attractive", "energy_released_eV": {"HSE06": 1.74, "DD-r²SCAN": 1.95, "HISS": 2.08, "r²SCAN": 1.24}, "barrier_rests_on_an_extended_curve_in": "HISS", "barrier_on_the_curves_eV": {"DD-r²SCAN": "not found, as the level stops moving", "HISS": "1.0 to 1.7, by where the extension begins"}, "Marcus's_barrier_eV": {"HSE06": 0.29, "DD-r²SCAN": 0.38, "HISS": 0.33, "r²SCAN": 0.16}, "emitted_light_eV": {"HSE06": 1.11, "DD-r²SCAN": 1.3, "HISS": 1.31, "r²SCAN": 0.74}, "its_width_at_0_K_eV": {"HSE06": 0.37, "DD-r²SCAN": 0.37, "HISS": 0.39, "r²SCAN": 0.34}, "absorbed_light_that_frees_the_carrier_eV": {"HSE06": 2.69, "DD-r²SCAN": 2.96, "HISS": 3.22, "r²SCAN": 1.98}, "doubts_on_the_cross_section": "An attractive centre often captures much faster through its hydrogen-like states.", "direct_multiphonon_cross_section_at_300_K_cm²": {"HSE06": 4e-19, "r²SCAN": 2.6e-16}, "in_HSE06": {"coupling_eV_per_u½Å": 0.056, "coupling_taken_at": "P_N–H_i(0)", "Sommerfeld_factor_at_300_K": 12.0, "coefficient_at_300_K_cm³_per_s": 4e-12, "cross_section_cm²": {"150 K": 4.1e-19, "450 K": 7.4e-19}, "its_activation_energy_near_300_K_eV": 0.02}}, "agreement_between_methods": {"the_level_lies": {"in the gap's upper half": "HSE06, DD-r²SCAN, HISS and r²SCAN"}, "the_lower_barrier_on_the_curves_is": {"the electron's": "HSE06 and r²SCAN"}, "the_electron's_capture_is": {"inverted": "HSE06, DD-r²SCAN, HISS and r²SCAN"}, "the_hole's_capture_is": {"inverted": "HSE06, DD-r²SCAN, HISS and r²SCAN"}, "range_of_λ_among_the_hybrids_as_percent_of_its_mean": 19}, "atoms_in_HSE06": {"orbital_that_takes_the_carrier": "By Löwdin's projections at x = 0.5 and one k-point, which can make like atoms differ, it has 34% on H1 (mostly s), 8% on N3 (mostly p), 7% on N6 (mostly p), 7% on N5 (mostly p), 5% on N1 (mostly p) and 5% on N2 (mostly p), and 6% on the half of the atoms that is furthest from the defect.", "bonds_and_near_distances_that_change_most_Å_from_0_to_-1": ["Ga1–H1 1.839 → 1.637", "Ga3–H1 2.082 → 1.910", "Ga2–H1 2.079 → 1.909", "Ga2–N7 1.932 → 1.984", "Ga3–N8 1.931 → 1.982", "Ga1–P1 2.214 → 2.260"], "columns": "atom | place at x = 0, in Å from the defect's middle | move to x = 1, in Å | moments at x = 0 and 1, in μB | Bader charges likewise", "nearest_atoms": ["P1 | -1.61 -0.93 -0.80 | 0.06 0.04 0.03 | 0.01 0.00 | -1.13 -1.14", "H1 | 1.61 0.93 0.80 | 0.01 0.01 -0.20 | 0.31 0.00 | -0.14 -0.56", "Ga1 | 0.20 0.11 -0.06 | 0.10 0.06 0.04 | 0.07 0.00 | 1.50 1.54", "Ga2 | 3.20 -0.02 -0.16 | -0.07 0.04 0.03 | 0.04 0.00 | 1.69 1.70", "Ga3 | 1.58 2.78 -0.16 | 0.00 -0.08 0.03 | 0.04 0.00 | 1.69 1.70", "N1 | 3.16 -0.03 1.82 | 0.03 -0.02 0.03 | 0.07 0.00 | -1.66 -1.67", "N2 | 1.55 2.75 1.82 | 0.00 0.04 0.03 | 0.07 0.00 | -1.66 -1.67", "N3 | -0.03 -0.02 1.90 | -0.03 -0.01 0.04 | 0.08 0.00 | -1.65 -1.68", "Ga4 | -1.64 -3.01 -0.07 | 0.00 0.03 -0.01 | 0.00 0.00 | 1.52 1.50", "Ga5 | -3.43 0.09 -0.06 | 0.02 -0.01 -0.01 | 0.00 0.00 | 1.52 1.50", "Ga6 | -1.63 -0.94 -3.02 | 0.01 0.01 0.03 | 0.00 0.00 | 1.53 1.52", "N4 | 3.17 1.83 -0.81 | 0.04 0.02 -0.04 | 0.04 0.00 | -1.68 -1.68", "Ga7 | 3.15 1.82 2.45 | -0.02 -0.01 -0.02 | 0.01 0.00 | 1.69 1.69", "N5 | -0.01 1.90 -0.81 | -0.04 0.04 -0.04 | 0.05 0.00 | -1.67 -1.69", "N6 | 1.64 -0.96 -0.81 | 0.01 -0.06 -0.04 | 0.05 0.00 | -1.67 -1.69", "N7 | 4.77 -0.95 -0.79 | -0.02 0.01 0.01 | 0.00 0.00 | -1.69 -1.69", "N8 | 1.56 4.60 -0.79 | 0.00 -0.03 0.01 | 0.00 0.00 | -1.69 -1.69"]}, "curves_in_HSE06": {"columns": "x | Q in u½Å | the cell's energy in eV above its own minimum, of P_N–H_i(0) | of P_N–H_i(-1). Brackets mark a point that the curve leaves out, as one charge's electrons are changing their state there or before it, and a dash one that wasn't obtained.", "points": ["-2.18 | -4.01 | 2.575 | –", "-1.58 | -2.92 | 1.392 | (3.963)", "-1.04 | -1.92 | 0.602 | (2.821)", "-0.52 | -0.95 | 0.147 | 1.726", "0.00 | 0.00 | 0.000 | 0.806", "0.25 | 0.46 | 0.033 | 0.466", "0.50 | 0.92 | 0.129 | 0.212", "0.75 | 1.38 | 0.283 | 0.054", "1.00 | 1.84 | 0.488 | 0.000", "1.40 | 2.59 | 0.923 | 0.148", "1.81 | 3.33 | 1.531 | 0.608", "2.22 | 4.09 | (2.400) | 1.405", "2.64 | 4.87 | – | 2.601"]}, "host_crystal": {"primitive_cell_Å": ["3.1839 0.0000 0.0000", "-1.5920 2.7574 0.0000", "0.0000 0.0000 5.1846"], "supercell_matrix": [[3, -1, 1], [-2, -3, 2], [1, -2, -2]], "nearest_image_Å": 12.6, "means_over_directions_in_r²SCAN": {"optical_permittivity": 5.43, "static_permittivity": 9.95, "mean_longitudinal_optical_phonon_meV": 91}, "masses_of_one_band_and_valley_in_HSE06": {"electron": {"density_of_states": 0.2, "harmonic_mean": 0.2}, "hole": {"density_of_states": 1.4, "harmonic_mean": 0.51}}}, "notes_on_the_results": {"notes_with_values_in_HSE06_unless_they_name_another_method": ["This P_N–H_i(0) lies 0.35 eV above the lowest that was found at that charge, and so is metastable. The level between the two charges' lowest states is at 2.09 eV from the valence band's edge.", "P_N–H_i(0) is never the lowest charge (a negative U), by at least 0.59 eV: +1 and -1 are equal at 2.68 eV from the valence band's edge.", "In HSE06 the carrier moves to other atoms on the way to the valence band, and the curves follow it. Its first orbital might give a lower barrier.", "In DD-r²SCAN the level stops moving along the line before it reaches the valence band. An excited state, which an extended curve may follow, or other motions could still take it there, so this doesn't show that holes are captured slowly.", "In DD-r²SCAN the carrier moves to other atoms on the way to the valence band, and the curves follow it. Its first orbital might still reach the band."]}, "run_times": ["HSE06 relaxation and search for lower electronic states in our DFT code, 4 runs (157 atoms): 21 to 30 s each on one H100.", "HSE06 in our DFT code: both charges' relaxations, the points of both curves, and the searches for lower electronic states (157 atoms): 170 s on one H100.", "HSE06 relaxation of the perfect supercell, and band edges in the primitive cell, in our DFT code (156 atoms): 19 s on one H200.", "HSE06 electron–phonon couplings with the band edges in our DFT code (157 atoms): 118 s on one H100.", "DD-r²SCAN in our DFT code: both charges' relaxations, the points of both curves, and the searches for lower electronic states (157 atoms): 191 s on one H100.", "DD-r²SCAN relaxation of the perfect supercell, and band edges in the primitive cell, in our DFT code (156 atoms): 17 s on one H200.", "HISS in our DFT code: both charges' relaxations, the points of both curves, and the searches for lower electronic states (157 atoms): 199 s on one H100.", "HISS relaxation of the perfect supercell, and band edges in the primitive cell, in our DFT code (156 atoms): 28 s on one H200.", "r²SCAN in our DFT code: both charges' relaxations, the points of both curves, and the searches for lower electronic states (157 atoms): 713 s on 32 vCPUs (AMD EPYC 9755).", "r²SCAN relaxation of the perfect supercell, and band edges in the primitive cell, in our DFT code (156 atoms): 12 s on one H200."]}